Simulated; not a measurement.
{"formula": "RbSb2Se4", "space_group": "P-1", "property": "Bader charges", "method": {"name": "r²SCAN+rVV10, with Bader's analysis of the density", "program": "our DFT code", "known_error": "In our tests on over 100 crystals, our DFT code's and VASP's mean charges of an element differed by 0.01 e in the median, and by about 0.3 e at most, in perchlorates, where our DFT code's match a calculation with all the electrons."}, "notes": ["Sites are numbered by element in the order of the structure's list, and are given only where an element's atoms differ by 0.05 e or more.", "A Bader charge is not an oxidation state: in a salt it's usually smaller, and in an alloy it also counts how the atoms share the space.", "Our own script averages the atoms' charges, and gives any maximum of the density on a bond between two like atoms of a non-metal or metalloid to those atoms.", "The values leave out spin–orbit coupling.", "The remaining notes are on the crystal's structure and ground state.", "The gap in r²SCAN+rVV10 is typically 20 to 30% too narrow, by our tests."], "values": {"mean_charges_e": {"Rb": 0.82, "Sb": 0.96, "Se": -0.68}, "charges_of_unlike_sites_e": {"Se1": -0.76, "Se2": -0.74, "Se3": -0.77, "Se4": -0.46}, "mean_basin_volumes_Å3": {"Rb": 28.3, "Sb": 24.6, "Se": 32.9}}, "structure": {"cell": {"a": 6.486, "b": 7.04, "c": 9.636, "alpha": 80.87, "beta": 85.76, "gamma": 74.5}, "sites": [["Rb", "2i", 0.1759, 0.183, 0.0618], ["Sb", "2i", 0.1595, 0.1858, 0.5436], ["Sb", "2i", 0.439, 0.5999, 0.6678], ["Se", "2i", 0.0871, 0.4881, 0.7148], ["Se", "2i", 0.2182, 0.8527, 0.3847], ["Se", "2i", 0.3232, 0.9335, 0.771], ["Se", "2i", 0.3926, 0.5944, 0.0847]], "relaxed_in": "r²SCAN+rVV10", "starting_structure": "a calculated one from the Materials Project"}, "ground_state": {"method": "r²SCAN+rVV10", "program": "our DFT code", "energy_above_hull_meV_per_atom": 0, "magnetic_order": "none"}, "run_times": {"this_property": ["Our DFT code, r²SCAN+rVV10 single point with Bader charges (14 atoms, 100 k-points): 23 s on 16 vCPUs (AMD EPYC)."]}}